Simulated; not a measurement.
{"formula": "C16H14F3N5O", "space_group": "P2_1", "property": "electric field gradients and quadrupole couplings", "method": {"name": "r²SCAN+rVV10", "program": "dft", "known_error": "In our tests on 74 crystals, 83 quadrupole couplings of various elements lay typically 10% from the measured ones, and within 25% four times in five, though small ones can be far off."}, "notes": ["The gradients are for atoms at rest. Vzz is the tensor's principal value of largest size. A coupling is the size of eQVzz/h, for the isotope's tabulated quadrupole moment Q (Stone, IAEA, INDC(NDS)-0833, 2021). A site's number counts its element's sites in the structure's order.", "Our tests had no ²H, and no ¹⁴N in a molecule. Where water or a CH₃, NH₃ or NH₄ group turns, a measured coupling is an average, and can be far smaller.", "The remaining notes are on the crystal's structure and ground state.", "In a crystal of molecules, the gap in r²SCAN+rVV10 was typically 35 to 45% narrower than by G₀W₀ in our tests."], "caution": "Some of these results are doubtful; see the notes after them.", "structure": {"cell": {"a": 7.117, "b": 8.245, "c": 12.887, "beta": 101.24}, "sites": [["C", "2a", 0.0373, 0, 0.4941], ["C", "2a", 0.0896, 0.2028, 0.9127], ["C", "2a", 0.1036, 0.0544, 0.8647], ["C", "2a", 0.1375, 0.5866, 0.6861], ["C", "2a", 0.1612, 0.3358, 0.8677], ["C", "2a", 0.1817, 0.037, 0.7756], ["C", "2a", 0.2346, 0.8441, 0.4435], ["C", "2a", 0.246, 0.3268, 0.7794], ["C", "2a", 0.2536, 0.174, 0.7345], ["C", "2a", 0.3123, 0.4753, 0.7267], ["C", "2a", 0.332, 0.4848, 0.2493], ["C", "2a", 0.3427, 0.319, 0.3901], ["C", "2a", 0.366, 0.9655, 0.1431], ["C", "2a", 0.4075, 0.3612, 0.1977], ["C", "2a", 0.4659, 0.5734, 0.8047], ["C", "2a", 0.4549, 0.2138, 0.2484], ["H", "2a", 0.0238, 0.2156, 0.9811], ["H", "2a", 0.0483, 0.5683, 0.4606], ["H", "2a", 0.0735, 0.6289, 0.7516], ["H", "2a", 0.185, 0.9205, 0.7377], ["H", "2a", 0.1828, 0.6907, 0.6446], ["H", "2a", 0.3147, 0.1628, 0.6644], ["H", "2a", 0.2596, 0.0375, 0.0903], ["H", "2a", 0.2986, 0.602, 0.2117], ["H", "2a", 0.3478, 0.7572, 0.4437], ["H", "2a", 0.3158, 0.3006, 0.4693], ["H", "2a", 0.2967, 0.9113, 0.2032], ["H", "2a", 0.3974, 0.6232, 0.8665], ["H", "2a", 0.4163, 0.8703, 0.0963], ["H", "2a", 0.4675, 0.5082, 0.6211], ["O", "2a", 0.3866, 0.4195, 0.6393], ["N", "2a", -0.0088, 0.5029, 0.612], ["N", "2a", 0.1345, 0.902, 0.3542], ["N", "2a", 0.1811, 0.9011, 0.5324], ["N", "2a", 0.2975, 0.4634, 0.3464], ["N", "2a", 0.4198, 0.196, 0.3463], ["F", "2a", 0.0353, 0.9212, 0.9062], ["F", "2a", 0.1432, 0.4822, 0.9122], ["F", "2a", 0.4369, 0.3847, 0.0992]], "relaxed_in": "r²SCAN+rVV10", "starting_structure": "a measured one from the Crystallography Open Database"}, "values": {"sites": {"C1": {"Vzz_1e21_V_per_m2": -2.32, "asymmetry": 0.23}, "C2": {"Vzz_1e21_V_per_m2": 1.51, "asymmetry": 0.1}, "C3": {"Vzz_1e21_V_per_m2": -4.39, "asymmetry": 0.88}, "C4": {"Vzz_1e21_V_per_m2": 3.38, "asymmetry": 0.41}, "C5": {"Vzz_1e21_V_per_m2": -4.17, "asymmetry": 0.98}, "C6": {"Vzz_1e21_V_per_m2": 2.02, "asymmetry": 0.22}, "C7": {"Vzz_1e21_V_per_m2": -2.01, "asymmetry": 0.59}, "C8": {"Vzz_1e21_V_per_m2": 1.57, "asymmetry": 0.58}, "C9": {"Vzz_1e21_V_per_m2": 3.14, "asymmetry": 0.2}, "C10": {"Vzz_1e21_V_per_m2": 2.45, "asymmetry": 0.03}, "C11": {"Vzz_1e21_V_per_m2": 3.14, "asymmetry": 0.46}, "C12": {"Vzz_1e21_V_per_m2": 2.92, "asymmetry": 0.9}, "C13": {"Vzz_1e21_V_per_m2": 1.41, "asymmetry": 0.41}, "C14": {"Vzz_1e21_V_per_m2": -4.1, "asymmetry": 0.93}, "C15": {"Vzz_1e21_V_per_m2": -1.05, "asymmetry": 0.73}, "C16": {"Vzz_1e21_V_per_m2": 2.95, "asymmetry": 0.49}, "H1": {"Vzz_1e21_V_per_m2": 2.91, "asymmetry": 0.06, "isotope": "2H", "quadrupole_coupling_size_MHz": 0.201, "highest_NQR_line_MHz": 0.154}, "H2": {"Vzz_1e21_V_per_m2": 2.81, "asymmetry": 0.09, "isotope": "2H", "quadrupole_coupling_size_MHz": 0.194, "highest_NQR_line_MHz": 0.15}, "H3": {"Vzz_1e21_V_per_m2": 2.69, "asymmetry": 0.06, "isotope": "2H", "quadrupole_coupling_size_MHz": 0.186, "highest_NQR_line_MHz": 0.143}, "H4": {"Vzz_1e21_V_per_m2": 2.94, "asymmetry": 0.05, "isotope": "2H", "quadrupole_coupling_size_MHz": 0.203, "highest_NQR_line_MHz": 0.155}, "H5": {"Vzz_1e21_V_per_m2": 2.48, "asymmetry": 0.08, "isotope": "2H", "quadrupole_coupling_size_MHz": 0.171, "highest_NQR_line_MHz": 0.132}, "H6": {"Vzz_1e21_V_per_m2": 2.88, "asymmetry": 0.03, "isotope": "2H", "quadrupole_coupling_size_MHz": 0.199, "highest_NQR_line_MHz": 0.151}, "H7": {"Vzz_1e21_V_per_m2": 2.83, "asymmetry": 0.04, "isotope": "2H", "quadrupole_coupling_size_MHz": 0.196, "highest_NQR_line_MHz": 0.149}, "H8": {"Vzz_1e21_V_per_m2": 2.76, "asymmetry": 0.05, "isotope": "2H", "quadrupole_coupling_size_MHz": 0.191, "highest_NQR_line_MHz": 0.146}, "H9": {"Vzz_1e21_V_per_m2": 2.91, "asymmetry": 0.09, "isotope": "2H", "quadrupole_coupling_size_MHz": 0.201, "highest_NQR_line_MHz": 0.155}, "H10": {"Vzz_1e21_V_per_m2": 2.69, "asymmetry": 0.08, "isotope": "2H", "quadrupole_coupling_size_MHz": 0.186, "highest_NQR_line_MHz": 0.143}, "H11": {"Vzz_1e21_V_per_m2": 2.67, "asymmetry": 0.04, "isotope": "2H", "quadrupole_coupling_size_MHz": 0.185, "highest_NQR_line_MHz": 0.14}, "H12": {"Vzz_1e21_V_per_m2": 2.67, "asymmetry": 0.02, "isotope": "2H", "quadrupole_coupling_size_MHz": 0.185, "highest_NQR_line_MHz": 0.14}, "H13": {"Vzz_1e21_V_per_m2": 2.8, "asymmetry": 0.04, "isotope": "2H", "quadrupole_coupling_size_MHz": 0.194, "highest_NQR_line_MHz": 0.147}, "H14": {"Vzz_1e21_V_per_m2": 3.08, "asymmetry": 0.2, "isotope": "2H", "quadrupole_coupling_size_MHz": 0.213, "highest_NQR_line_MHz": 0.17}, "O": {"Vzz_1e21_V_per_m2": 16.1, "asymmetry": 0.96, "isotope": "17O", "quadrupole_coupling_size_MHz": 9.97, "highest_NQR_line_MHz": 2.66}, "N1": {"Vzz_1e21_V_per_m2": -6.06, "asymmetry": 0.58, "Vzz_axis": "at 87° to its shortest bond (to C)", "isotope": "14N", "quadrupole_coupling_size_MHz": 3.0, "highest_NQR_line_MHz": 2.68}, "N2": {"Vzz_1e21_V_per_m2": -9.04, "asymmetry": 0.76, "Vzz_axis": "at 32° to its shortest bond (to C)", "isotope": "14N", "quadrupole_coupling_size_MHz": 4.47, "highest_NQR_line_MHz": 4.2}, "N3": {"Vzz_1e21_V_per_m2": -7.75, "asymmetry": 0.05, "Vzz_axis": "at 52° to its shortest bond (to C)", "isotope": "14N", "quadrupole_coupling_size_MHz": 3.83, "highest_NQR_line_MHz": 2.92}, "N4": {"Vzz_1e21_V_per_m2": -9.76, "asymmetry": 0.3, "Vzz_axis": "at 56° to its shortest bond (to C)", "isotope": "14N", "quadrupole_coupling_size_MHz": 4.82, "highest_NQR_line_MHz": 3.97}, "N5": {"Vzz_1e21_V_per_m2": -8.83, "asymmetry": 0.17, "Vzz_axis": "at 57° to its shortest bond (to C)", "isotope": "14N", "quadrupole_coupling_size_MHz": 4.36, "highest_NQR_line_MHz": 3.46}, "F1": {"Vzz_1e21_V_per_m2": 27.4, "asymmetry": 0.18}, "F2": {"Vzz_1e21_V_per_m2": 27.4, "asymmetry": 0.18}, "F3": {"Vzz_1e21_V_per_m2": 27.8, "asymmetry": 0.16}}}, "ground_state": {"method": "r²SCAN+rVV10", "program": "dft", "energy_above_hull_meV_per_atom": 327, "magnetic_order": "none"}, "notes_on_the_results": {"notes": ["By Löwdin's projections, N2's p orbital along the axis of Vzz holds 1.55 electrons, and the two across it 1.12 each on average; N4's p orbital along the axis of Vzz holds 1.62 electrons, and the two across it 1.13 each on average; N5's p orbital along the axis of Vzz holds 1.58 electrons, and the two across it 1.17 each on average. These counts move charge from anions to cations, so they compare only between sites with like neighbours, and to about 0.03 electron. In our tests such counts followed large changes of a gradient, but not always those of about 10%.", "Where the asymmetry is near 1, Vzz's sign and axis say little.", "The remaining notes are on the crystal's structure and ground state.", "Its volume ends 8% smaller than in the measured structure from which it began. The calculation leaves out thermal and zero-point expansion."]}, "run_times": {"this_property": ["r²SCAN+rVV10 single point with electric field gradients (78 atoms, 60 k-points): 27 s on 16 vCPUs (AMD EPYC).", "r²SCAN+rVV10 single point (78 atoms, 60 k-points): 81 s on 16 vCPUs (Intel Xeon).", "Together these used 29 vCPU-minutes."]}}